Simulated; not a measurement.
{"formula": "Ta7Fe6", "space_group": "R-3m", "property": "plasma frequency and Fermi velocity", "method": {"name": "r²SCAN", "program": "The DFT code and BoltzTraP2 26.3.1", "known_error": "In our tests on 28 metals, its plasma frequencies missed the measured ones by 13% in the median and were mostly too high, most of all in the magnets Fe and FeSn, at 1.7 and 2.6 times the measured."}, "notes": ["BoltzTraP2 interpolated the bands from 319 irreducible k-points. The sums over the Fermi surface are at 300 K, without spin–orbit coupling. The plasma frequency is Drude's, unscreened. All electrons are taken to have one mean free path λ, which isn't calculated. Correlations that make electrons heavier are left out.", "These are the figures of the magnetic order that is given, and can change much with that order.", "The remaining notes are on the crystal's structure and ground state.", "r²SCAN can give a metal moments that are too large, or that the real one lacks, and can choose the wrong order."], "structure": {"cell": {"a": 4.928, "c": 27.499}, "sites": [["Ta", "3a", 0, 0, 0], ["Ta", "6c", 0, 0, 0.1667], ["Ta", "6c", 0, 0, 0.3491], ["Ta", "6c", 0, 0, 0.4526], ["Fe", "18h", 0.1642, 0.8358, 0.7443]], "relaxed_in": "r²SCAN", "starting_structure": "a calculated one from the Materials Project"}, "values": {"plasma_frequency_eV": 2.37, "rms_fermi_velocity_1e5_m_per_s": 2.05, "resistivity_times_mean_free_path_1e-16_ohm_m2": 20.7, "lowest_plasma_frequency_eV": 1.48, "highest_plasma_frequency_eV": 2.7, "resistivity_times_mean_free_path_along_best_axis_1e-16_ohm_m2": 16.3, "resistivity_times_mean_free_path_along_worst_axis_1e-16_ohm_m2": 44.5}, "ground_state": {"method": "r²SCAN", "program": "dft", "energy_above_hull_meV_per_atom": 0, "magnetic_order": "antiferromagnetic"}, "notes_on_the_results": {"notes": ["The plasma frequency is 2.70 eV in the ab plane and 1.48 along c, with a root mean square of 2.37.", "The resistivity times λ is 16.3 × 10⁻¹⁶ Ω m² in the ab plane and 44.5 along c, with a harmonic mean of 20.7."]}, "run_times": {"this_property": ["r²SCAN single point with band energies, 5 runs (13 atoms, 500 k-points, spin-polarised): from 27 s (bands at 132 k-points) to 76 s (bands at 320 k-points) on 16 vCPUs (AMD EPYC), summing to 4.4 min.", "BoltzTraP2, band interpolation and Boltzmann transport, 3 runs (13 atoms, 14 bands): from 5 s (50 irreducible k-points) to 5 s (319 irreducible k-points) on 4 vCPUs (AMD EPYC), summing to 15 s.", "Together these used 72 vCPU-minutes."]}}